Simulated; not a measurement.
{"formula": "Fe2Co2Pt3", "space_group": "Cmmm", "property": "relaxed structure and formation energy", "method": {"name": "r²SCAN", "program": "our DFT code", "known_error": "On magnetic metals in our tests, it missed measured formation enthalpies by 0.08 eV per atom and volumes by 2% on average. Its competing phases and elements may have used any of our builds. Put on one zero, their energies agreed within 0.13 meV per atom in nine of ten, but about one magnetic run in fifty ended in another state."}, "notes": ["A learned potential took the relaxation's first steps, and DFT finished it. No distortion of lower symmetry was looked for, except any that an order of spins or orbitals brings, so the crystal may be unstable against one.", "The values with spin–orbit coupling rest on a further run, with no atom moved and the spins started along c. All the others leave it out. In our tests on six compounds, our DFT code and VASP differed by 0.01 eV per atom on average in the coupling's effect on the formation energy.", "The hull is built from a list of measured and predicted phases of these elements, in the same method. Most of those were relaxed by a learned potential and then loosely by DFT, which in a few left the potential's cell as it was.", "In our tests the cohesive energies of 22 transition metals missed by 0.4 eV per atom on average, and a compound carries its elements' errors in proportion.", "The states at the Fermi level are averaged over about 0.1 eV.", "A label such as Pt1 counts that element's sites, in the structure's order.", "The formation energy is relative to ferromagnetic bcc Fe, ferromagnetic fcc Co (lower in r²SCAN than its usual form) and fcc Pt.", "Our list of phases has no other structure of this formula, so none was compared.", "r²SCAN puts the magnetic metals Cr, Fe and Co too low in energy beside many of their compounds, so one that has been made can seem unstable, most of all where that element is among its competing phases. In our tests, the formation energies of CoSb, Co₂P, Zr₂Co, HfCo₂, FeGe, FeSi and Cr₃Si lay about 0.1 to 0.2 eV per atom above measured ones, but those of Pt's alloys with Cr or Fe (CrPt₃, FePt, FePt₃ and Fe₃Pt) lay about as far below.", "r²SCAN can give a metal moments that are too large, or that the real one lacks, and can choose the wrong order."], "values": {"formation_energy_eV_per_atom": -0.218, "energy_above_hull_meV_per_atom": 64, "cohesive_energy_eV_per_atom": 5.34, "band_gap_eV": 0.0, "states_at_fermi_level_per_eV_per_atom": 0.47, "unenhanced_sommerfeld_coefficient_mJ_per_K2_per_mol_of_atoms": 1.11, "density_g_per_cm3": 14.49, "volume_Å3_per_atom": 13.34, "magnetic_order": "ferromagnetic", "kind_of_order_is_decided_in_this_method": true, "net_moment_μB_per_formula_unit": 11.4, "formation_energy_with_spin_orbit_eV_per_atom": -0.207, "band_gap_with_spin_orbit_eV": 0.0, "states_at_fermi_level_with_spin_orbit_per_eV_per_atom": 0.49, "dimensions_of_bonding": 3, "is_polar": false, "nearest_neighbours_Å": {"Co–Co": 2.32, "Fe–Co": 2.48, "Co–Pt": 2.63, "Pt–Pt": 2.67}, "neighbours": {"Fe": "1 Co at 2.48 Å, 3 Fe (2 at 2.67 and 1 at 2.68 Å) and 8 Pt (4 at 2.73 and 4 at 2.75 Å) [cuboctahedron]", "Co": "4 Co (2 at 2.32 and 2 at 2.67 Å), 1 Fe at 2.48 Å and 6 Pt (4 at 2.63 and 2 at 2.69 Å)", "Pt1": "4 Pt (2 at 2.67 and 2 at 2.72 Å) and 8 Fe at 2.73 Å [cuboctahedron]", "Pt2": "6 Co (4 at 2.63 and 2 at 2.69 Å), 3 Pt (2 at 2.67 and 1 at 2.72 Å) and 4 Fe at 2.75 Å"}, "lowest_mixture_of_other_formulas": [{"formula": "FeCoPt2", "space_group": "P4/mmm", "share_of_atoms": 0.857, "formation_energy_eV_per_atom": -0.293, "structure_is_from": "OQMD"}, {"formula": "FeCo", "space_group": "Pm-3m", "share_of_atoms": 0.143, "formation_energy_eV_per_atom": -0.219, "structure_is_from": "the Materials Project"}], "energy_above_that_mixture_meV_per_atom": 64}, "structure": {"cell": {"a": 3.941, "b": 17.749, "c": 2.671}, "sites": [["Fe", "4i", 0, 0.0755, 0], ["Co", "4i", 0, 0.2154, 0], ["Pt", "2c", 0.5, 0, 0.5], ["Pt", "4j", 0, 0.347, 0.5]], "relaxed_in": "r²SCAN", "before_relaxation": {"source": "a calculated one from the Alexandria database", "space_group": "Cmmm", "cell": {"a": 3.971, "b": 17.794, "c": 2.679}, "sites": [["Fe", "4i", 0, 0.0753, 0], ["Co", "4i", 0, 0.2152, 0], ["Pt", "2c", 0.5, 0, 0.5], ["Pt", "4j", 0, 0.347, 0.5]]}}, "run_times": {"relaxation_and_ground_state": ["The learned potential PET-OMat, first guess at the structure, which DFT may not use (7 atoms): 11 s on 4 vCPUs (AMD EPYC).", "Our DFT code, r²SCAN single point, 19 runs: from 10 s (7 atoms, 96 k-points, spin-polarised) to 47 s (14 atoms, 160 k-points, spin-polarised, light settings) on 4 vCPUs (AMD EPYC), summing to 7.6 min.", "Our DFT code, r²SCAN single point, 10 runs (spin-polarised): from 11 s (14 atoms, 160 k-points, light settings) to 26 s (14 atoms, 468 k-points) on 16 vCPUs, summing to 2.8 min.", "Our DFT code, r²SCAN relaxation, 5 runs (spin-polarised): from 14 s (7 atoms, 448 k-points, 5 steps) to 77 s (14 atoms, 243 k-points, 10 steps) on 16 vCPUs (AMD EPYC), summing to 2.9 min.", "Our DFT code, r²SCAN single point (14 atoms, 160 k-points, spin-polarised, light settings): 51 s on 4 vCPUs (AMD EPYC).", "Our DFT code, r²SCAN single point with band energies (7 atoms, 1,040 k-points, bands at 398 k-points, spin-polarised): 21 s on 16 vCPUs (AMD EPYC).", "Our DFT code, r²SCAN single point with density of states (7 atoms, 297 k-points, 2,376-point k-mesh for the density of states, spin-polarised): 12 s on 16 vCPUs (AMD EPYC).", "Our DFT code, r²SCAN+SOC single point with density of states (7 atoms, 297 k-points, 2,376-point k-mesh for the density of states): 44 s on 16 vCPUs (AMD EPYC).", "Together these used 2.4 vCPU-hours."]}}